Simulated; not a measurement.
{"formula": "K6EuBr8", "space_group": "Fm-3m", "property": "magnetic ordering temperature, exchange couplings and magnons", "method": {"name": "r²SCAN+U (U = 5.4 eV on Eu) linear response, with a classical Monte Carlo", "program": "The DFT code and UppASD 6.0.2", "known_error": "In our tests its ordering temperature was within a fifth of the measured one for two antiferromagnetic insulators of Eu, but up to nearly twice it for two ferromagnetic ones and for MnF₂, and 14 to 41% too low for 9 of 12 insulators of 3d elements."}, "notes": ["These values belong to the calculated collinear order, which may well not be the real one, and another order would have others.", "The spins are turned slightly, with all the electrons free to relax, and the energy is mapped on E = −Σ J e·e over pairs of unit vectors, so a positive J favours parallel spins.", "The response is on a k-mesh of 64 points, with 162 empty bands and a smearing of 0.05 eV.", "The remaining notes are on the crystal's structure and ground state.", "r²SCAN can make the volume of a compound of divalent Eu 5% too small.", "r²SCAN puts europium's filled 4f states too high, so the real gap may be much wider than r²SCAN's.", "r²SCAN+rVV10 can choose the wrong magnetic order, or give one to a crystal that really has none."], "caution": "Some of these results are doubtful; see the notes after them.", "structure": {"cell": {"a": 13.056}, "sites": [["K", "24d", 0, 0.25, 0.25], ["Eu", "4a", 0, 0, 0], ["Br", "8c", 0.25, 0.25, 0.25], ["Br", "24e", 0.2312, 0, 0]], "relaxed_in": "r²SCAN+rVV10", "starting_structure": "a guess, made by putting other elements into another crystal's structure, and relaxing or resizing it with learned potentials"}, "values": {"curie_temperature_K": null}, "ground_state": {"method": "r²SCAN+rVV10", "program": "dft", "energy_above_hull_meV_per_atom": 18, "magnetic_order": "ferromagnetic", "kind_of_order_is_decided_in_this_method": false}, "notes_on_the_results": {"notes": ["In this calculation it is an insulator. Its spins are Eu 6.96 μB, with what they induce around them.", "No coupling reaches 0.01 meV, so its spins are as good as free, and there are no values.", "In our tests this response put near neighbours' couplings up to about 4 meV too far in favour of the order that it started from. With couplings as weak as these, that can decide whether the order is stable, and raise its temperature and its magnons' energies and speeds.", "The remaining notes are on the crystal's structure and ground state.", "The magnetic order is undecided, since the lowest states are too close to rank with confidence. The spins lie 9.2 Å or more apart and hardly couple, so they would be paramagnetic at all but the lowest temperatures."]}, "run_times": {"this_property": ["r²SCAN+U single point (15 atoms, 3×3×3 k-mesh, spin-polarised, light settings): 15 s on 4 vCPUs (Intel Xeon).", "r²SCAN+U single point with exchange couplings (15 atoms, 4×4×4 k-mesh, spin-polarised): 66 s on 16 vCPUs (AMD EPYC).", "Together these used 19 vCPU-minutes."]}}